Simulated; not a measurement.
{"formula": "LaYMg", "space_group": "Cmcm", "property": "a calculation that gave no result", "of": {"calculation": "magnetocrystalline anisotropy", "settings": {"functional": "r2SCAN", "self-consistent": false}}, "method": {"name": "magnetocrystalline anisotropy, for the crystal as relaxed in r²SCAN", "program": "dft"}, "caution": "The crystal's structure or ground state is in some doubt; see the notes after the results.", "structure": {"cell": {"a": 5.456, "b": 12.744, "c": 5.436}, "sites": [["La", "4c", 0, 0.0883, 0.25], ["Y", "4c", 0, 0.3995, 0.25], ["Mg", "4c", 0, 0.7512, 0.25]], "relaxed_in": "r²SCAN", "starting_structure": "a calculated one from the Alexandria database"}, "ground_state": {"method": "r²SCAN", "program": "dft", "energy_above_hull_meV_per_atom": 28, "magnetic_order": "ferromagnetic", "kind_of_order_is_decided_in_this_method": false}, "notes_on_the_results": {"notes": ["The anisotropy is not settled, since the spins' response to spin–orbit coupling could not be solved.", "The remaining notes are on the crystal's structure and ground state.", "The magnetic order is undecided, since the lowest states are too close to rank with confidence. DFT often gives a metal weak moments that the real one lacks, so this one's may not be real."]}, "run_times": {"this_calculation": ["r²SCAN single point with force-theorem magnetic anisotropy, stopped by an error (6 atoms, 256 k-points, spin-polarised): 30 s on 16 vCPUs (AMD EPYC)."]}}